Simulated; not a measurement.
{"property": "adsorption energy", "adsorbate": "GaMe3", "adsorbate_name": "trimethylgallium", "adsorbate_formula": "C3H9Ga", "surface": "bare Nb(110)", "series": ["Adsorption of the compounds MMe3 on bare Nb(110), changing the central atom M", "Adsorption of GaMe3 on the close-packed faces of bare metals, changing the metal"], "definition": "The energy of the slab with one adsorbate, less those of the relaxed clean slab and the free adsorbate, so that a negative one means binding. It has no zero-point, thermal or spin–orbit term.", "method": "Plane-wave PAW DFT, with a dipole correction and Gaussian smearing of 0.2 eV, extrapolated to none. r²SCAN+rVV10 relaxed the slabs at a cutoff of 570 eV with a Γ-centred 3×3 mesh. rev-vdW-DF2 and vdW-DF2 each relaxed the lowest structure and its references again, with no search of its own (so a looser form may be lower in it) and with the slab scaled to its own lattice, at 510 eV (570 for vdW-DF2). The free adsorbate is in a box, at Γ with 0.01 eV of smearing, relaxed from a conformer that the learned potential OrbMol chose. The DFT code's cutoffs are the middle of a smooth edge, and its single points have its search for lower electronic states. The slab's runs have no spin.", "slab": "The slab was cut from the bulk crystal, with 4 atomic layers. The lowest 2 are held at the bulk's places. Its cell has 64 Nb, and one adsorbate on one side, which is 0.81 per nm².", "search": "The learned potential PET-MAD with D3 and another learned potential proposed poses from 240 starts and 48 further moves. DFT took a few steps in 11 trials, and went on to relax 5. The search was for the whole molecule, and didn't look for its reactions, whose products may lie much lower. Starts were put in contact, so a barrier may lie between the gas and a structure here.", "known_errors": "Against 16 measured energies of NH₃ and small organic molecules on Cu, Ag, Au and Pt, r²SCAN+rVV10 failed our check. It missed them by 0.22 eV on average (31% of their mean), always binding too strongly, and changes between like cases by 0.22 eV (42%). The other methods' errors in the energies were 11% in rev-vdW-DF2, 34% in vdW-DF2 and 55% in RPBE (4 cases). None of those adsorbates had Ga. Against the RPA on its own structures, on Cu, Ru, Mo and TiN, r²SCAN+rVV10 bound molecules more strongly by 0.42 eV on average (44%, in 38 cases), and atoms and radicals by 0.45 eV (12%, in 17). rev-vdW-DF2 did so by 21% and 13%. In 70 random cases, two searches that were at least as thorough as this one differed by over 0.05 eV in five (by up to 1.2 eV, or about 50%), and in a sixth only one of them found a minimum with the molecule whole. So a lower structure is missed in a few per cent or more. In 25 cases, 1.3 to 2 times the area moved the energy by 0.02 eV on average (1%), and 0.19 at most. On ten metallic faces two more held layers moved CO's and O's energies by 0.06 eV on average (2%), and by 0.13 at most.", "adsorption_energy_eV": {"r²SCAN+rVV10": -1.97, "rev-vdW-DF2": -1.64, "vdW-DF2": -0.89}, "agreement": "The 3 functionals agree on the sign. They span 1.08 eV, or 55% of r²SCAN+rVV10's value.", "lower_product_from_another_start": {"about": "So in r²SCAN+rVV10 the whole adsorbate is at best metastable. The barrier to this wasn't calculated and may be high, and other products may lie lower.", "binding": "It is split into CH3Ga (bonded to the surface's Nb) and 2 × CH3 (bonded to the surface's Nb). Within the adsorbate 2 Ga–C bonds opened.", "energy_from_the_same_zero_eV": {"r²SCAN+rVV10": -3.67, "rev-vdW-DF2": -3.2, "vdW-DF2": -2.17}}, "log10_of_the_desorption_rate_per_s": {"about": "Only an estimate, which takes the binding energy for the barrier. Its prefactor of 1e16 per second is assumed, and could be off by two or three powers of ten. Each 0.1 eV of error in the energy is about another, and r²SCAN+rVV10 mostly binds too strongly, so the true rate is probably higher, and may lie outside the range. A reaction may come first.", "150 °C": {"r²SCAN+rVV10": -7, "range_over_the_functionals": [-7, 5]}, "300 °C": {"r²SCAN+rVV10": -1, "range_over_the_functionals": [-1, 8]}}, "in_r²SCAN+rVV10": {"geometry": {"about": "A bond here is a distance within 0.4 Å of the sum of two covalent radii, or 0.3 Å with H.", "binding": "Its Ga is bonded to 3 Nb of the surface; 2 of its C are each bonded to 1 Nb of the surface; 2 of its H are each bonded to 1 Nb of the surface.", "bonds_to_the_surface": {"adsorbate Ga (which had bonds to 3 C) to surface Nb": {"ang": [2.75, 2.79, 2.83], "bond_index_ICOBI": [0.28, 0.26, 0.35]}, "adsorbate C (which had bonds to 1 Ga and 3 H) to surface Nb": {"ang": [2.42, 2.44], "bond_index_ICOBI": [0.33, 0.31]}, "adsorbate H (which had bonds to 1 C) to surface Nb": {"ang": [2.14, 2.16], "bond_index_ICOBI": [0.07, 0.07]}}, "height_of_its_lowest_Ga_over_the_outermost_Nb_ang": 2.3, "its_most_changed_bonds_free_and_adsorbed_ang": {"Ga–C": [[1.96, 2.141], [1.96, 2.117], [1.96, 1.97]], "C–H": [[1.093, 1.133], [1.092, 1.126], [1.093, 1.09], [1.09, 1.093]]}, "angles_free_and_adsorbed_deg": {"at its bonded Ga": [[119.9, 120.0, 120.1], [102.4, 104.0, 105.1]]}, "largest_move_in_the_slab_but_for_H_ang": {"Nb": 0.28}, "shortest_distance_to_its_periodic_images_ang": 6.62}, "parts_of_the_energy_eV": {"straining_the_slab": 0.41, "straining_the_adsorbate": 1.68, "joining_the_two_in_those_shapes": -4.06}, "rVV10's_term_within_the_whole_eV": -0.48, "bader_charges_e": {"net_on_the_adsorbate's_atoms": -0.8, "at_its_closest_bonds_before_and_after": {"adsorbate Ga (which had bonds to 3 C)": [1.31, 0.64], "adsorbate C (which had bonds to 1 Ga and 3 H)": [-0.41, -0.51], "adsorbate H (which had bonds to 1 C)": [-0.01, -0.08], "surface Nb": [-0.11, 0.3]}}, "dipole_of_the_free_adsorbate_debye": 0.0, "work_function_clean_and_covered_eV": [4.67, 4.23], "d_band_centre_of_the_clean_site_from_the_fermi_level_eV": {"Nb": 0.98}, "other_relaxed_structures": [{"binding": "Its Ga is bonded to 3 Nb of the surface; 3 of its C are each bonded to 1 Nb of the surface; 1 of its H is bonded to 1 Nb of the surface.", "closest_bonds": ["adsorbate Ga (which had bonds to 3 C) to surface Nb, 2.75 Å", "adsorbate Ga (which had bonds to 3 C) to surface Nb, 2.76 Å"], "energy_from_the_same_zero_eV": -1.91}], "structure": {"about": "In Å, from the slab's nearest atom, with z along the outward normal.", "cell_ang": [[11.411, 0.0, 0.0], [-3.804, 10.758, 0.0], [0.0, 0.0, 28.0]], "adsorbate": ["Ga 1.45 -1.19 2.06", "C 1.33 -2.44 3.58", "H 0.42 -3.04 3.50", "H 1.30 -1.87 4.52", "H 2.19 -3.10 3.59", "C 3.18 -0.02 2.45", "H 3.72 -0.74 3.07", "H 2.83 0.80 3.08", "H 3.98 0.46 1.82", "C -0.13 0.21 2.41", "H -0.82 0.85 1.78", "H -0.82 -0.40 3.00", "H 0.36 0.93 3.06"], "nearest_atoms_of_the_slab": ["Nb 0.00 0.00 0.00", "Nb 2.87 -0.01 0.03", "Nb 5.75 -0.01 -0.28", "Nb -1.04 2.78 -0.24", "Nb 0.95 -2.69 -0.29", "Nb -2.89 0.04 -0.26", "Nb 4.76 2.72 -0.31", "Nb 3.84 -2.71 -0.23", "Nb 1.92 2.67 -0.32", "Nb -3.85 2.74 -0.24"]}}, "as_the_other_functionals_relaxed_it": {"rev-vdW-DF2": {"lattice_longer_by_percent": 0.0, "bond_from_its_Ga_to_Nb_ang": 2.76}, "vdW-DF2": {"lattice_longer_by_percent": 2.6, "binding": "Its Ga is bonded to 3 Nb of the surface; 2 of its C are each bonded to 1 Nb of the surface.", "bond_from_its_Ga_to_Nb_ang": 2.84}}, "orbital_levels_from_the_vacuum_eV": {"about": "An empty level within 1.2 eV of the vacuum is left out.", "r²SCAN+rVV10": {"free_adsorbate": {"highest_filled": -6.41}}}, "runs_below": "They are those on the slab with its adsorbate, and any that ran out of memory. The references' had like inputs, and are left out with their warnings. The first steps were stopped after six on purpose, which the DFT code can call a failure.", "run_times": ["relaxations with a learned potential, and not DFT (77 atoms): 26 s on one shared H100.", "search for poses with the learned potential PET-MAD-S 1.6.0 and D3 (77 atoms): 531 s on 16 vCPUs (Intel Xeon).", "r²SCAN+rVV10 first steps from several poses in the DFT code, 4 runs (77 atoms): 1,026 to 3,927 s each on 8 vCPUs (Intel Xeon).", "r²SCAN+rVV10 relaxation, 4 runs (77 atoms): 225 to 1,826 s each on 8 vCPUs (AMD EPYC, Intel Xeon).", "r²SCAN+rVV10 single point, 3 runs (77 atoms): 254 to 763 s each on 16 vCPUs (AMD EPYC, Intel Xeon).", "rev-vdW-DF2 relaxation, 2 runs (77 atoms): 368 to 1,014 s each on 8 vCPUs (AMD EPYC, Intel Xeon).", "rev-vdW-DF2 single point, 2 runs (77 atoms): 47 to 72 s each on 16 vCPUs (AMD EPYC).", "run in the DFT code that needed more memory, 2 runs: 133 to 170 s each on 8 vCPUs (Intel Xeon).", "vdW-DF2 relaxation, 2 runs (77 atoms): 675 to 762 s each on 16 vCPUs (AMD EPYC, Intel Xeon).", "vdW-DF2 single point, 2 runs (77 atoms): 165 to 261 s each on 16 vCPUs (Intel Xeon)."]}